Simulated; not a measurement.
{"formula": "PbBiVO5", "space_group": "C2/m", "property": "surface energy and band edges", "of": {"face": "(1 1 -1)", "termination": "Pb, with O at 0.35 Å beneath it as cut"}, "method": {"name": "r²SCAN on a slab, with HSE06 for the band edges that are marked so", "program": "dft", "known_error": "In our tests on ten faces, ionisation energies were on average 0.4 eV off in HSE06 and 0.8 in r²SCAN, and up to 1.1 and 1.7 too low (MgO), and seven faces' affinities 0.3 and 0.4 eV off on average, and up to 0.9 and 1.2; the surface energy is untested."}, "notes": ["The slab is bare and stoichiometric. A learned potential (PET-OMat) chose its cut and starting positions, from which r²SCAN relaxed it, with its middle held. A reconstruction may have been missed.", "The remaining notes are on the crystal's structure and ground state.", "A real form can lie above another if it is made at high pressure or temperature. DFT can also misrank two forms, as r²SCAN puts rutile above anatase, and hcp Co above bcc.", "With spin–orbit coupling a gap in r²SCAN is usually too narrow, so it needn't be nearer the real one than the gap without."], "caution": "Some of these results are doubtful; see the notes after them.", "structure": {"cell": {"a": 13.316, "b": 5.561, "c": 7.119, "beta": 112.45}, "sites": [["Pb", "4i", 0.1586, 0, 0.1203], ["Bi", "4i", 0.4877, 0, 0.7473], ["V", "4i", 0.1638, 0, 0.6534], ["O", "4g", 0, 0.2645, 0], ["O", "4i", 0.092, 0, 0.3977], ["O", "4i", 0.3003, 0, 0.7069], ["O", "8j", 0.1367, 0.2484, 0.7708]], "relaxed_in": "r²SCAN", "starting_structure": "a calculated one from the Materials Project", "slab": {"atoms": 80, "thickness_A": 21.8, "surface_cell": {"a": 7.22, "b": 8.16, "gamma": 71.7}}}, "values": {"surface_energy_J_per_m2": 0.36, "ionisation_energy_eV": 5.67, "electron_affinity_eV": 2.85, "ionisation_energy_hse06_eV": 6.12, "electron_affinity_hse06_eV": 2.43, "gap_at_face_eV": 2.82, "tensile_surface_stress_averaged_over_directions_N_per_m": 0.6, "outer_atoms_move_out_from_slab_middle_A": {"Pb": -0.19}}, "ground_state": {"method": "r²SCAN", "program": "dft", "energy_above_hull_meV_per_atom": 9, "magnetic_order": "none"}, "notes_on_the_results": {"notes": ["The surface stress isn't converged with thickness: a thinner slab gives 0.9 N/m.", "The cut breaks 7.2 Pb–O (2.44 to 2.45 Å) and 3.6 Bi–O (2.38 Å) bonds per nm², besides 7.2 Pb–O (2.89 to 3.00 Å) and 3.6 Bi–O (3.01 Å) contacts, for the two new faces together.", "The values leave out spin–orbit coupling, which takes the crystal's gap from 2.82 to 2.66 eV, and can move both band edges.", "Another cut of this face gives 0.29 J/m².", "The remaining notes are on the crystal's structure and ground state.", "The crystal lies 9 meV per atom above another structure of this formula, one from the Materials Project in space group P-1.", "Without spin–orbit coupling, a wide gap in r²SCAN of an oxide of Bi is typically within about 10% of the measured edge of absorption."]}, "run_times": {"this_property": ["The learned potential PET-OMat, first guess at the structure, which DFT may not use (16 atoms): 14 s on 4 vCPUs (AMD EPYC).", "The learned potential PET-OMat, screening and relaxations of candidate slabs, 3 runs (at most 128 atoms): from 97 s (1 face) to 10 min (13 faces) on 16 vCPUs (Intel Xeon), summing to 15 min.", "r²SCAN relaxation in a fixed cell, 8 runs (cell with vacuum): from 18 s (48 atoms, 9 k-points, 7 steps) to 2.3 min (64 atoms, 9 k-points, 9 steps) on 16 vCPUs, summing to 9.0 min.", "r²SCAN single point, 11 runs (cell with vacuum): from 10 s (48 atoms, 16 k-points) to 58 s (80 atoms, 9 k-points) on 16 vCPUs, summing to 4.5 min.", "r²SCAN single point, 4 runs: from 14 s (16 atoms, 54 k-points) to 43 s (32 atoms, 9 k-points, cell with vacuum) on 4 vCPUs (Intel Xeon), summing to 90 s.", "r²SCAN single point with band energies, 4 runs (cell with vacuum): from 71 s (64 atoms, 9 k-points, bands at 20 k-points) to 98 s (80 atoms, 9 k-points, bands at 20 k-points) on 16 vCPUs (Intel Xeon), summing to 5.7 min.", "r²SCAN single point with band energies, 2 runs (16 atoms, bands at 1 k-point): 11 s (36 k-points) and 13 s (48 k-points) on 4 vCPUs (Intel Xeon).", "HSE06 single point with band energies (16 atoms, 48 k-points, bands at 1 k-point): 42 s on 16 vCPUs (Intel Xeon).", "HSE06 single point, 4 runs (cell with vacuum): from 35 s to 87 s (both of those: 48 atoms, 4 k-points) on 16 vCPUs, summing to 3.6 min.", "Together these used 10 vCPU-hours.", "These runs were for 4 cuts of its faces together."]}}